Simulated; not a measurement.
{"formula": "La6Zn3Al", "space_group": "P2_1/m", "property": "electric field gradients and quadrupole couplings", "method": {"name": "r²SCAN", "program": "dft", "known_error": "In our tests on 74 crystals, 83 quadrupole couplings of various elements lay typically 10% from the measured ones, and within 25% four times in five, though small ones can be far off."}, "notes": ["The gradients are for atoms at rest. Vzz is the tensor's principal value of largest size. A coupling is the size of eQVzz/h, for the isotope's tabulated quadrupole moment Q (Stone, IAEA, INDC(NDS)-0833, 2021). A site's number counts its element's sites in the structure's order."], "caution": "Some of these results are doubtful; see the notes after them.", "values": {"sites": {"La1": {"Vzz_1e21_V_per_m2": -6.98, "asymmetry": 0.08, "isotope": "139La", "quadrupole_coupling_size_MHz": 34.8, "highest_NQR_line_MHz": 7.45}, "La2": {"Vzz_1e21_V_per_m2": -4.95, "asymmetry": 0.93, "isotope": "139La", "quadrupole_coupling_size_MHz": 24.7, "highest_NQR_line_MHz": 4.8}, "La3": {"Vzz_1e21_V_per_m2": 2.32, "asymmetry": 0.2, "isotope": "139La", "quadrupole_coupling_size_MHz": 11.6, "highest_NQR_line_MHz": 2.47}, "La4": {"Vzz_1e21_V_per_m2": -10.8, "asymmetry": 0.44, "isotope": "139La", "quadrupole_coupling_size_MHz": 53.8, "highest_NQR_line_MHz": 11.3}, "La5": {"Vzz_1e21_V_per_m2": 4.64, "asymmetry": 0.66, "isotope": "139La", "quadrupole_coupling_size_MHz": 23.1, "highest_NQR_line_MHz": 4.72}, "La6": {"Vzz_1e21_V_per_m2": -5.67, "asymmetry": 0.7, "isotope": "139La", "quadrupole_coupling_size_MHz": 28.2, "highest_NQR_line_MHz": 5.74}, "Zn1": {"Vzz_1e21_V_per_m2": 2.29, "asymmetry": 0.56, "isotope": "67Zn", "quadrupole_coupling_size_MHz": 6.75, "highest_NQR_line_MHz": 1.92}, "Zn2": {"Vzz_1e21_V_per_m2": 1.97, "asymmetry": 0.67, "isotope": "67Zn", "quadrupole_coupling_size_MHz": 5.82, "highest_NQR_line_MHz": 1.63}, "Zn3": {"Vzz_1e21_V_per_m2": -0.59, "asymmetry": 0.88, "isotope": "67Zn", "quadrupole_coupling_size_MHz": 1.75, "highest_NQR_line_MHz": 0.471}, "Al": {"Vzz_1e21_V_per_m2": -0.78, "asymmetry": 0.99, "isotope": "27Al", "quadrupole_coupling_size_MHz": 2.77, "highest_NQR_line_MHz": 0.734}}}, "structure": {"cell": {"a": 9.536, "b": 5.256, "c": 11.76, "beta": 105.5}, "sites": [["La", "2e", 0.0128, 0.25, 0.4079], ["La", "2e", 0.2311, 0.25, 0.993], ["La", "2e", 0.3851, 0.25, 0.3479], ["La", "2e", 0.3934, 0.25, 0.6141], ["La", "2e", 0.653, 0.25, 0.1698], ["La", "2e", 0.8553, 0.25, 0.8197], ["Zn", "2e", 0.1248, 0.25, 0.7187], ["Zn", "2e", 0.7318, 0.25, 0.5329], ["Zn", "2e", 0.9671, 0.25, 0.1267], ["Al", "2e", 0.5506, 0.25, 0.8863]], "relaxed_in": "r²SCAN", "starting_structure": "a calculated one from the Alexandria database"}, "ground_state": {"method": "r²SCAN", "program": "dft", "energy_above_hull_meV_per_atom": 33, "magnetic_order": "none"}, "notes_on_the_results": {"notes": ["By Löwdin's projections, Al's p orbital along the axis of Vzz holds 0.78 electrons, and the two across it 0.74 each on average. These counts move charge from anions to cations, so they compare only between sites with like neighbours, and to about 0.03 electron. In our tests an imbalance of under 0.2 electron followed the gradient poorly.", "At La1, La2, La3, La4, La5, La6, Zn1, Zn2 and Zn3, a coarser mesh of k-points may change the gradient by up to a quarter, or by 0.04 × 10²¹ V/m² where it is small.", "Where the asymmetry is near 1, Vzz's sign and axis say little."]}, "run_times": {"this_property": ["r²SCAN single point with electric field gradients, 2 runs (20 atoms): 19 s (168 k-points) and 35 s (320 k-points) on 16 vCPUs (AMD EPYC).", "r²SCAN single point (20 atoms, 168 k-points): 33 s on 16 vCPUs (AMD EPYC).", "Together these used 23 vCPU-minutes."]}}